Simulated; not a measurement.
{"formula": "CuCoF4", "space_group": "I4/mcm", "property": "magnetic ordering temperature, exchange couplings and magnons", "method": {"name": "r²SCAN+U (U = 2.3 eV on Co) fit to collinear orders' energies, with a classical Monte Carlo", "program": "The DFT code and UppASD 6.0.2", "known_error": "On oxides and fluorides with a U it was mostly too low, and came within a quarter of the measured ordering temperature for 7 of 9 in our first test but only 1 of 11 in a second, where it gave 0.1 to 2 times the measured one, and it was far too high for a ferromagnetic iodide."}, "notes": ["The couplings are from the energies of collinear orders, with the relaxed crystal held. 23 runs were made, in cells of up to 24 atoms. The k-meshes have 48 to 75 points.", "The Curie–Weiss temperature is much rougher than an ordering temperature, and can have the wrong sign where couplings compete.", "With a U the couplings and magnons may still be too strong. Classical spins order too low, which can hide that in the temperature.", "The remaining notes are on the crystal's structure and ground state.", "r²SCAN+U can choose the wrong magnetic order, or give one to a crystal that really has none."], "caution": "Some of these results are doubtful; see the notes after them.", "values": {"curie_temperature_K": null}, "structure": {"cell": {"a": 5.041, "c": 9.966}, "sites": [["Cu", "4d", 0, 0.5, 0], ["Co", "4a", 0, 0, 0.25], ["F", "16l", 0.1948, 0.6948, 0.1316]], "relaxed_in": "r²SCAN+U (U = 2.3 eV on Co)", "starting_structure": "a calculated one from the Alexandria database"}, "ground_state": {"method": "r²SCAN+U", "program": "dft", "energy_above_hull_meV_per_atom": 45, "magnetic_order": "ferrimagnetic"}, "notes_on_the_results": {"notes": ["This fit gave KCuF₃ five times its measured temperature, so with spins on Cu none of the figures below is given as a value.", "They are fitted to E = −Σ J e·e over pairs of unit vectors, so a positive J favours parallel spins. There are 15 couplings, out to 7.1 Å, which take in those of longer bonds. Of the couplings, 9 are too small to tell from none, and taken as none. The fit has no separate term for 2 bonds within that reach, the shortest at 6.16 Å, so their couplings are either missing or taken in by others. The fit misses the energies by 0.04 meV per spin, where those energies span 19 meV per spin. The spins are Cu 1.0 and Co 3.0 μB, by the orders' net moments.", "The chief couplings in meV, each with the first atom's number of such neighbours and how their spins lie: Cu–Co −2.39 (8 at 3.54 Å, opposed); Cu–Cu +0.09 (4 at 3.56 Å, parallel), −0.39 (4 at 6.13 Å, parallel); Co–Co −1.46 (4 at 3.56 Å, parallel), −0.06 (2 at 4.98 Å, parallel), −0.04 (8 at 6.13 Å, parallel).", "All of one atom's couplings add up to: Cu +17.9, Co +12.9 meV. In such a sum each counts as positive where it favours this order. In the model, parallel spins lie 19 meV per spin above this order, with the structure held.", "In the model this order is stable against every small turn, so no spiral, canting or other order lies lower.", "In a classical Monte Carlo (UppASD) it orders at 43 K, against 60 K in mean field. The Curie–Weiss temperature is −67 K for these classical spins. In a ferrimagnet the Curie–Weiss temperature describes only the susceptibility far above the transition, and says little about the transition itself.", "Magnons, by UppASD's linear spin-wave theory without anisotropy: their band is 40 meV wide, and the stiffness D of ħω = Dq² is 51 meV Å², the geometric mean of three principal values that run from 37 to 94. That is an exchange stiffness A of 0.64 pJ/m.", "With the same couplings, quantum spins that all had one S would have mean-field and Curie–Weiss temperatures (S + 1)/S times as large as these classical ones. But the model's moments differ in size, and if the real spins do too, no such factor holds.", "The remaining notes are on the crystal's structure and ground state.", "Another structure of this formula, one from OQMD in space group Cmmm, lies 26 meV per atom below the crystal.", "The crystal has moments on Cu, which has no U, and in our tests on such compounds the gap in r²SCAN+U was typically a third of HSE06's."]}, "run_times": {"this_property": ["r²SCAN+U single point, 15 runs (spin-polarised): from 10 s (12 atoms, 75 k-points) to 50 s (24 atoms, 48 k-points) on 4 vCPUs (Intel Xeon), summing to 7.4 min.", "r²SCAN+U single point, 8 runs (24 atoms, spin-polarised): from 10 s (75 k-points) to 34 s (50 k-points) on 16 vCPUs (Intel Xeon), summing to 2.8 min.", "UppASD, classical Heisenberg Monte Carlo temperature scan with the model's ground state and spin waves (4 spins and 38 couplings per cell, supercells of some thousands of spins): 15 s on 16 vCPUs (Intel Xeon).", "Together these used 78 vCPU-minutes."]}}